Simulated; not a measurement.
{"material": "amorphous SiO₂/largely crystalline HfO₂ with an oxide layer of 50% Lu and 50% Y", "family": "dipole layers between amorphous silica and largely crystalline hafnia", "design": {"dopant": "Lu", "codopant": "Y", "share": 50}, "added_cations_1e14_per_cm2": {"Lu": 3.63, "Y": 3.63}, "method": "Learned potentials made this structure. NEP89 quenched the two films, and PET-MAD relaxed them, and then, with every mass set to 25 u, melted the middle of the stack at 5000 K, held it at 3200 K for 4.5 ps, cooled it to 1400 K in 9 ps and then to 100 K, and relaxed it. r²SCAN at 500 eV (PAW, Γ point, dipole correction) then relaxed it for up to 12 steps, towards 0.12 eV/Å. Atoms tagged 0 stayed where the potentials put them, and those tagged 2 moved as one body. The undoped stacks' and crystalline oxides' values were calculated beforehand in the DFT code, with the same PAW files. A threshold shift is the vacuum step of a blank, which is the same stack with a layer of HfO₂, less this stack's.", "check_against_measurements": "This method missed its check: for six elements, differences between mean shifts were 0.32 V off, where 0.25 was allowed and predicting no change gives 0.44. That supports a large change's direction, and not its size. The other quantities are unchecked. No measured shift was compared for Lu. Measured with Y alone, in other stacks: −0.14 V for 0.1 nm of its oxide, and −0.22 V for 0.7 nm (Zheng et al., IEEE Transactions on Electron Devices, 2022).", "limits": "There is no silicon channel, gate metal or fixed charge, and the layer was put at the interface by hand. The potentials have no explicit long-range electrostatics. PET-MAD's energies favour large dipoles more than r²SCAN's do, so it probably exaggerates differences between layers. The slab's free faces can set its gap. The melt's height is fixed by an assumed volume for each oxide, which the added thickness mostly repeats.", "note": "This is one small glass. Its step scatters from glass to glass by 0.6 to 1.2 V, depending on the layer, so only the mean of many is a prediction. A state's shares are as the DFT code divides it among the atoms, and another division would give other shares.", "zero_of_the_shifts": "The blank only adds HfO₂ to HfO₂, which should shift nothing, yet its vacuum step lies 0.26 ± 0.05 V from that of the stack with no layer, for an unknown cause. So the zero of these shifts is unsure by about that much, and those from the blank were mostly more negative than the measured ones.", "threshold_shift_of_all_cells_V": {"mean": -0.373, "standard_error": 0.077, "cells": 128, "mean_from_the_stack_with_no_layer": -0.108}, "r2SCAN": {"vacuum_step_hafnia_less_silica_eV": -0.728, "slab_gap_eV": 4.249, "highest_filled_state_shares": {"Si": 0.01, "O": 0.94, "Hf": 0.03, "Y": 0.01, "Lu": 0.0}, "lowest_empty_state_shares": {"Si": 0.0, "O": 0.4, "Hf": 0.6, "Y": 0.0, "Lu": 0.0}, "threshold_shift_V": -1.105, "largest_force_left_eV_per_angstrom": 0.412, "dopants": {"Lu": {"effective_coordination_number": 4.84, "oxygen_bond_angstrom": 2.17, "share_of_its_oxygens_on_Si": 0.86, "share_of_its_oxygens_on_Hf": 0.19}, "Y": {"effective_coordination_number": 5.2, "oxygen_bond_angstrom": 2.272, "share_of_its_oxygens_on_Si": 0.87, "share_of_its_oxygens_on_Hf": 0.3}}, "Si_O_Si_bridges": 35, "oxygens_on_one_Si": 26, "O_O_bonds": 0}, "structure_from_the_learned_potentials": {"cell_angstrom": [10.5, 10.5, 29.0], "elements": "Si O O O O Si O Si O O O O O O O O Si O O O O Si Si O Si Si Si Si O O O O O O O O O Si O O O Si Si O O O Si O Si Si Si Si O O Si O O O O O O O Si Si O O Si Si O Si O O Hf O O O Hf O O Hf O Hf Hf Hf O O O Hf Hf Hf O O O O O O O O O O O Hf O Hf Hf O O O Hf Hf O Hf O Hf O O O O O Hf Hf O O O O O Hf O O O O Hf Hf O Hf O O O O O O O Hf Hf Y O O Y O O O O Y Lu O O Lu O O O Y Lu O Lu", "tags": "11111001100110100000000001110111011111111100100110011011011010110000000121211111112121121212121212212222112111111121222221222111221221112222122211111111111111111111", "positions_angstrom": [[6.428, 8.467, 13.462], [5.888, 2.942, 10.41], [6.297, 4.523, 18.354], [7.945, 7.811, 13.407], [4.031, 10.377, 10.33], [8.188, 0.898, 6.698], [1.486, 5.811, 5.05], [2.604, 9.786, 10.929], [2.099, 6.028, 16.231], [5.612, 6.841, 7.046], [10.018, 4.666, 8.309], [7.375, 2.711, 12.939], [7.772, 4.669, 11.073], [2.063, 1.444, 7.67], [9.038, 8.923, 10.101], [3.98, 1.221, 5.721], [5.26, 0.381, 6.292], [0.76, 6.857, 7.365], [5.217, 0.581, 7.892], [10.128, 4.132, 5.802], [8.543, 2.496, 7.025], [6.962, 6.324, 7.845], [1.515, 7.2, 5.959], [6.756, 0.891, 5.886], [4.861, 9.972, 9.0], [9.069, 6.637, 13.571], [8.337, 3.873, 12.381], [6.561, 1.163, 16.491], [9.312, 0.175, 5.724], [1.5, 10.212, 9.816], [5.232, 5.145, 11.601], [10.278, 6.838, 12.496], [3.102, 7.544, 6.172], [5.459, 7.539, 12.534], [2.113, 2.615, 11.442], [10.27, 2.806, 15.571], [6.324, 9.511, 9.646], [1.325, 2.908, 15.076], [2.262, 8.261, 11.196], [0.044, 1.786, 9.211], [6.355, 5.452, 9.112], [5.951, 6.626, 15.641], [1.259, 4.335, 5.763], [4.125, 8.691, 8.307], [1.189, 5.672, 9.754], [7.865, 5.227, 6.979], [2.407, 1.551, 6.039], [1.003, 4.487, 18.235], [1.346, 9.112, 15.93], [0.943, 5.465, 8.186], [9.067, 4.085, 7.058], [7.842, 9.162, 9.064], [2.484, 0.075, 12.351], [0.387, 9.993, 7.589], [4.935, 6.041, 12.906], [6.055, 10.001, 13.135], [1.448, 0.438, 5.343], [8.731, 8.062, 18.319], [4.129, 1.795, 13.116], [7.754, 7.709, 8.278], [9.817, 3.414, 12.037], [8.077, 10.421, 8.044], [6.255, 4.508, 10.47], [2.563, 1.715, 12.646], [0.643, 8.482, 5.406], [5.111, 9.277, 5.967], [0.287, 9.986, 5.966], [4.492, 8.036, 6.85], [2.027, 2.975, 5.306], [0.948, 0.635, 8.59], [1.867, 4.512, 7.266], [1.733, 1.672, 14.069], [8.439, 9.784, 22.412], [8.811, 4.541, 18.144], [4.558, 9.778, 23.898], [6.161, 1.165, 18.124], [10.178, 1.027, 19.844], [0.005, 9.894, 15.558], [1.113, 8.362, 17.406], [2.271, 6.276, 18.192], [5.295, 1.101, 15.564], [4.813, 8.023, 19.819], [0.604, 1.023, 23.509], [2.316, 9.851, 18.47], [7.324, 1.036, 22.129], [8.727, 6.245, 20.216], [6.234, 8.057, 18.261], [5.856, 1.03, 23.522], [7.365, 6.332, 18.556], [3.196, 6.269, 22.418], [3.465, 9.811, 20.288], [1.75, 9.771, 23.936], [5.982, 2.75, 20.111], [4.559, 6.272, 23.9], [5.981, 6.311, 20.059], [1.751, 6.268, 23.937], [1.649, 4.268, 14.312], [7.004, 6.284, 23.95], [1.754, 2.769, 23.936], [0.749, 2.756, 20.018], [4.609, 4.528, 21.934], [0.607, 8.021, 23.513], [4.605, 1.026, 21.937], [0.606, 4.521, 23.512], [2.18, 2.799, 18.479], [3.525, 4.481, 18.165], [4.562, 2.78, 23.891], [3.435, 1.084, 18.408], [7.429, 2.879, 18.705], [10.032, 8.06, 19.826], [9.857, 6.443, 14.987], [4.807, 1.059, 19.858], [3.459, 6.209, 20.202], [10.163, 4.576, 19.743], [9.852, 1.035, 21.925], [3.441, 2.849, 20.244], [9.856, 8.029, 21.929], [4.609, 8.02, 21.94], [9.809, 9.784, 23.883], [5.855, 4.531, 23.524], [8.442, 6.284, 22.418], [3.384, 8.072, 18.417], [7.327, 8.032, 22.132], [7.004, 2.782, 23.944], [7.001, 9.782, 23.942], [8.697, 9.768, 20.282], [4.797, 4.565, 19.807], [5.972, 9.847, 19.968], [2.078, 1.021, 22.121], [9.81, 6.279, 23.891], [8.74, 2.905, 20.258], [8.44, 2.785, 22.414], [3.195, 9.772, 22.419], [0.749, 9.715, 19.839], [7.451, 9.691, 18.567], [0.748, 6.494, 19.612], [9.853, 4.532, 21.928], [2.082, 8.019, 22.128], [7.326, 4.538, 22.134], [2.078, 4.52, 22.123], [2.37, 2.845, 16.336], [9.812, 2.78, 23.885], [5.857, 8.028, 23.527], [3.194, 2.772, 22.414], [0.294, 7.703, 10.55], [2.608, 10.122, 16.372], [7.581, 10.378, 16.497], [8.853, 4.585, 15.854], [3.451, 5.926, 13.485], [0.822, 1.084, 18.055], [5.774, 5.592, 14.312], [8.412, 5.091, 13.546], [3.899, 10.336, 14.569], [1.475, 6.46, 14.144], [7.55, 2.513, 16.476], [5.895, 8.164, 15.015], [5.929, 1.556, 12.037], [7.355, 6.2, 16.365], [2.046, 8.435, 14.636], [4.736, 6.277, 16.584], [3.637, 4.664, 15.64], [9.618, 0.953, 16.479], [8.722, 1.058, 18.471], [0.517, 3.415, 10.426]]}, "structure_after_r2SCAN": {"cell_angstrom": [10.5, 10.5, 29.0], "elements": "Si O O O O Si O Si O O O O O O O O Si O O O O Si Si O Si Si Si Si O O O O O O O O O Si O O O Si Si O O O Si O Si Si Si Si O O Si O O O O O O O Si Si O O Si Si O Si O O Hf O O O Hf O O Hf O Hf Hf Hf O O O Hf Hf Hf O O O O O O O O O O O Hf O Hf Hf O O O Hf Hf O Hf O Hf O O O O O Hf Hf O O O O O Hf O O O O Hf Hf O Hf O O O O O O O Hf Hf Y O O Y O O O O Y Lu O O Lu O O O Y Lu O Lu", "tags": "11111001100110100000000001110111011111111100100110011011011010110000000121211111112121121212121212212222112111111121222221222111221221112222122211111111111111111111", "positions_angstrom": [[6.991, 9.184, 13.112], [6.242, 3.29, 10.702], [6.71, 5.669, 18.068], [8.495, 8.613, 13.205], [4.009, 10.445, 10.288], [8.188, 0.898, 6.698], [1.486, 5.811, 5.05], [2.592, 10.021, 10.97], [2.529, 7.13, 15.916], [5.612, 6.841, 7.046], [10.018, 4.666, 8.309], [7.863, 3.477, 13.186], [8.113, 5.145, 11.068], [2.063, 1.444, 7.67], [9.07, 8.979, 10.045], [3.98, 1.221, 5.721], [5.26, 0.381, 6.292], [0.76, 6.857, 7.365], [5.217, 0.581, 7.892], [10.128, 4.132, 5.802], [8.543, 2.496, 7.025], [6.962, 6.324, 7.845], [1.515, 7.2, 5.959], [6.756, 0.891, 5.886], [4.861, 9.972, 9.0], [9.532, 7.388, 13.34], [8.766, 4.55, 12.447], [7.062, 2.296, 16.114], [9.312, 0.175, 5.724], [1.543, 10.077, 9.699], [5.605, 5.61, 11.697], [10.61, 7.36, 12.16], [3.102, 7.544, 6.172], [6.124, 8.136, 12.228], [2.481, 3.04, 11.264], [10.738, 3.868, 15.328], [6.308, 9.459, 9.593], [1.763, 3.913, 14.724], [2.316, 8.528, 11.474], [0.135, 1.774, 9.33], [6.421, 5.52, 9.141], [6.431, 7.551, 15.443], [1.259, 4.335, 5.763], [4.125, 8.691, 8.307], [1.277, 5.742, 9.708], [7.865, 5.227, 6.979], [2.407, 1.551, 6.039], [1.377, 5.627, 17.873], [1.782, 10.061, 15.672], [0.943, 5.465, 8.186], [9.067, 4.085, 7.058], [7.828, 9.159, 9.051], [2.16, 0.592, 12.087], [0.387, 9.993, 7.589], [5.478, 6.765, 12.79], [6.684, 10.693, 12.762], [1.448, 0.438, 5.343], [9.161, 9.222, 18.002], [4.23, 1.782, 13.017], [7.754, 7.709, 8.278], [10.232, 4.034, 12.114], [8.077, 10.421, 8.044], [6.568, 4.84, 10.608], [2.707, 2.081, 12.503], [0.643, 8.482, 5.406], [5.111, 9.277, 5.967], [0.287, 9.986, 5.966], [4.492, 8.036, 6.85], [2.027, 2.975, 5.306], [0.948, 0.635, 8.59], [1.867, 4.512, 7.266], [1.91, 2.558, 13.838], [8.856, 10.958, 22.081], [9.208, 5.673, 17.922], [4.975, 10.951, 23.568], [6.543, 2.296, 17.711], [10.571, 2.183, 19.521], [0.446, 10.822, 15.278], [1.531, 9.357, 17.173], [2.662, 7.45, 17.851], [5.913, 2.044, 15.038], [5.247, 9.185, 19.488], [1.021, 2.196, 23.178], [2.722, 10.998, 18.205], [7.74, 2.209, 21.798], [9.146, 7.422, 19.912], [6.664, 9.217, 17.94], [6.272, 2.204, 23.192], [7.788, 7.482, 18.279], [3.613, 7.442, 22.087], [3.884, 10.973, 19.965], [2.166, 10.944, 23.606], [6.395, 3.871, 19.774], [4.975, 7.446, 23.569], [6.391, 7.473, 19.752], [2.167, 7.441, 23.606], [2.129, 5.256, 13.952], [7.42, 7.458, 23.62], [2.17, 3.943, 23.605], [1.165, 3.901, 19.677], [5.025, 5.702, 21.604], [1.023, 9.195, 23.183], [5.021, 2.199, 21.606], [1.022, 5.694, 23.182], [2.581, 3.939, 18.135], [3.917, 5.578, 17.839], [4.978, 3.954, 23.561], [3.832, 2.218, 18.082], [7.837, 4.015, 18.382], [10.462, 9.199, 19.502], [10.422, 7.378, 14.691], [5.217, 2.216, 19.519], [3.876, 7.369, 19.852], [10.598, 5.724, 19.442], [10.268, 2.208, 21.594], [3.852, 4.002, 19.913], [10.272, 9.203, 21.599], [5.025, 9.194, 21.609], [10.225, 10.958, 23.552], [6.272, 5.704, 23.194], [8.858, 7.458, 22.087], [3.834, 9.242, 18.084], [7.743, 9.206, 21.801], [7.421, 3.955, 23.614], [7.418, 10.955, 23.611], [9.115, 10.936, 19.951], [5.194, 5.715, 19.471], [6.398, 11.028, 19.63], [2.494, 2.194, 21.79], [10.226, 7.452, 23.56], [9.154, 4.027, 19.944], [8.856, 3.958, 22.083], [3.611, 10.945, 22.089], [1.159, 10.859, 19.543], [7.886, 10.844, 18.244], [1.16, 7.613, 19.326], [10.27, 5.706, 21.598], [2.498, 9.193, 21.797], [7.743, 5.711, 21.803], [2.494, 5.694, 21.792], [2.802, 3.892, 16.002], [10.228, 3.954, 23.554], [6.274, 9.201, 23.196], [3.611, 3.946, 22.084], [0.47, 7.975, 10.171], [3.023, 11.11, 16.121], [8.069, 11.498, 16.172], [9.464, 5.642, 15.723], [4.016, 6.927, 13.367], [1.233, 2.175, 17.732], [6.266, 6.403, 14.229], [8.829, 5.886, 13.465], [4.544, 10.764, 14.611], [1.976, 7.459, 13.6], [7.984, 3.674, 16.182], [6.33, 9.028, 14.657], [6.294, 2.279, 12.534], [7.868, 7.282, 16.131], [2.595, 9.382, 14.433], [5.195, 7.373, 16.393], [4.021, 5.748, 15.429], [10.119, 1.967, 16.138], [9.14, 2.212, 18.129], [0.704, 3.562, 10.388]]}, "run_times": ["melt and quench of 2 cells with the learned potential PET-MAD, 64 runs (164 atoms): 2,047 to 5,212 s each on 4 vCPUs (AMD EPYC, Intel Xeon).", "r²SCAN relaxation, 128 runs (164 atoms): 135 to 1,045 s each on 16 vCPUs (AMD EPYC, Intel Xeon).", "HSE06 single point, 4 runs (164 atoms): 810 to 1,024 s each on 16 vCPUs (Intel Xeon)."]}